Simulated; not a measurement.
{"material": "amorphous N₃₆C₃₅Si₂₉ at 2.783 g/cm³", "nominal_atomic_percent": {"C": 35.0, "N": 36.0, "Si": 29.0}, "how_its_cells_were_made": "Learned potentials (NEPs) cooled 6 melts of about 100 atoms (starting temperature 4000 to 4600 K) at 8.8 to 10 K/ps, at the stated density. Of several coolings of each, the amorphous one of lowest energy was annealed by the learned potential PET-MAD. The amorphous ones were 6 from NEP89. VASP, in r²SCAN+rVV10 without spin, then relaxed each glass's atoms at 0 K. Springs hindered gas molecules from forming while it was hot. The density is an input. So fast a quench leaves far more dangling bonds than a real film has, and the composition may really crystallise or unmix.", "cell": "Number 1 of 6. One cell's values scatter about the glass's.", "atoms_in_the_cell": {"C": 35, "N": 36, "Si": 29}, "structure": {"method": "A learned potential's quench, last relaxed in r²SCAN+rVV10 by our DFT code.", "cubic_cell_side_angstrom": 10.124, "positions_angstrom": {"C": [[3.75, 3.0, 3.34], [6.98, 5.05, 5.84], [4.8, 6.81, 8.07], [7.16, 3.5, 1.91], [7.06, 3.96, 4.93], [3.88, 0.87, 1.98], [0.38, 1.2, 7.04], [9.11, 9.88, 5.16], [6.74, 9.94, 5.9], [5.42, 7.35, 3.49], [7.84, 0.53, 5.17], [4.37, 5.17, 4.42], [7.56, 1.78, 4.66], [6.19, 1.99, 4.33], [5.93, 3.33, 4.31], [4.66, 3.87, 4.03], [8.26, 0.24, 0.54], [9.25, 9.3, 3.98], [5.47, 9.82, 3.33], [1.4, 5.78, 9.32], [3.23, 5.19, 5.37], [5.11, 0.99, 4.09], [6.63, 7.5, 6.01], [4.89, 9.85, 2.11], [5.96, 8.6, 3.94], [4.13, 1.7, 3.19], [7.34, 2.32, 1.63], [6.47, 8.63, 5.25], [7.74, 1.13, 1.2], [1.52, 7.12, 8.66], [5.39, 6.25, 4.37], [1.91, 7.38, 7.15], [8.17, 3.11, 4.82], [3.26, 4.35, 6.4], [6.33, 6.23, 5.44]], "N": [[8.36, 6.14, 2.7], [0.31, 6.23, 8.74], [2.68, 3.6, 2.56], [8.72, 5.01, 0.26], [5.07, 8.83, 1.12], [0.64, 6.59, 2.33], [9.04, 7.76, 0.33], [0.78, 9.9, 9.71], [0.23, 5.33, 4.88], [7.67, 6.26, 8.3], [6.41, 3.83, 8.63], [3.85, 9.21, 6.13], [6.08, 5.94, 0.84], [2.23, 7.49, 4.26], [9.38, 8.91, 2.85], [9.17, 3.85, 7.27], [7.67, 1.49, 8.02], [3.21, 3.75, 7.44], [8.88, 9.1, 8.0], [3.5, 9.05, 9.03], [5.36, 1.21, 9.76], [1.94, 0.14, 4.22], [4.33, 3.77, 0.47], [0.0, 3.91, 2.24], [1.24, 8.58, 6.5], [1.56, 4.85, 0.11], [0.8, 2.72, 4.56], [2.12, 8.75, 1.59], [6.29, 8.99, 8.57], [4.35, 5.88, 8.83], [4.75, 1.6, 7.27], [2.67, 1.84, 9.51], [3.4, 6.32, 1.67], [10.03, 2.55, 9.67], [1.12, 1.41, 1.84], [1.92, 1.35, 6.87]], "Si": [[1.74, 6.24, 5.43], [6.08, 2.12, 8.4], [5.4, 4.8, 9.7], [5.08, 9.57, 9.66], [5.0, 7.11, 1.69], [3.62, 8.17, 7.5], [9.89, 5.38, 3.18], [9.31, 2.3, 8.03], [4.06, 2.01, 0.44], [4.95, 0.46, 5.95], [9.31, 7.43, 2.0], [2.04, 8.72, 9.9], [3.11, 2.03, 7.83], [1.14, 2.84, 2.86], [3.06, 4.67, 1.23], [6.52, 7.41, 7.81], [1.11, 1.41, 0.06], [1.21, 1.31, 5.32], [9.29, 9.28, 9.7], [10.05, 4.0, 0.51], [7.49, 5.22, 1.53], [10.01, 9.56, 6.78], [9.71, 3.76, 5.49], [2.17, 0.17, 2.43], [7.61, 4.7, 7.5], [8.87, 6.39, 9.44], [2.4, 8.93, 5.2], [7.4, 9.95, 7.65], [2.18, 7.27, 2.52]]}}, "density": {"method": "It's an input.", "g_per_cm3": 2.78}, "pressure": {"method": "The static pressure at that density, in r²SCAN+rVV10 by our DFT code.", "known_error": "It was within 1.5 GPa of VASP's in 19 films. It depends on the quench, and isn't a prediction of a deposited film's stress.", "gpa": -1.6}, "thermal_conductivity": {"method": "Calculated by the harmonic theory of Allen and Feldman, in r²SCAN+rVV10 without spin, by our plane-wave PAW DFT code. That relaxed the cell's atoms again at its volume, to 0.003 eV/Å, and found its force constants by perturbation theory, at 500 eV and the k-point (¼, ¼, ¼). They were interpolated to 4×4×4 wavevectors. The long-ranged forces of the Born charges are left out in this cell, and the levels there are smeared by 0.05 eV. A mode's diffusivity sums its couplings to the others by the heat flux, and we gave that sum's delta function a Gaussian's standard deviation of 2 meV, which is four spacings of the lower half of the modes. The modes have Bose–Einstein statistics, and the structure is frozen at every temperature. Anharmonicity, the long free paths of sound waves, any electrons' heat and a film's interfaces are left out.", "known_error": "It failed its check, and can read far too low. For 17 films of silicon nitride, silicon and carbon at room temperature, it gave a median 0.7 of the measured value, and 0.4 to 1.0 for eight in ten. It told them apart no better than one constant does. Hydrogenated silicon came out at a third of the measured value, and a bulk diamond-like carbon at under a tenth. Three carbon films read 0.8 to 1.5 at room temperature, and 0.4 to 0.9 at 100 K.", "cautions": ["Some of these results are doubtful; see the notes after them."], "at_300_k_w_per_m_k": 1.37, "along_x_y_and_z_at_300_k_w_per_m_k": [1.1, 1.72, 1.28], "by_temperature_w_per_m_k": {"100 K": 0.48, "150 K": 0.795, "200 K": 1.04, "250 K": 1.23, "300 K": 1.37, "400 K": 1.55, "500 K": 1.66, "600 K": 1.72}, "notes_on_the_results": {"cautions": ["In this cell, halving or doubling the Gaussian changes the value at 100 K by 21%.", "Its response to a field was very uneven, or off by over 10% by the program's estimate, so it was run again without the field."]}}, "run_times": ["r²SCAN+rVV10 relaxation, perturbation theory with a field and Allen–Feldman sums in our DFT code (100 atoms): 555 s on 16 vCPUs (AMD EPYC).", "r²SCAN+rVV10 relaxation, perturbation theory and Allen–Feldman sums in our DFT code (100 atoms): 468 s on 16 vCPUs (AMD EPYC)."]}